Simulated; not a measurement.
{"material": "amorphous Si₉₀B₁₀ oxynitride with 68% N", "nominal_atomic_percent": {"B": 4.07, "N": 40.3, "O": 18.97, "Si": 36.66}, "how_its_cells_were_made": "The learned potential PET-MAD-S 1.6 cooled 6 melts of about 99 atoms (starting temperature 3700 to 4100 K) at 100 to 110 K/ps, with its pressure corrected to DFT's, to 45% of their starting temperature, and then to 300 K in a few ps. VASP, in r²SCAN+rVV10 without spin, then relaxed each glass's atoms and volume at 0 K. Springs kept the hot anions from pairing. So fast a quench leaves more disorder than a real glass has, and the composition may really crystallise or unmix.", "cell": "Number 5 of 6. One cell's values scatter about the glass's.", "atoms_in_the_cell": {"B": 4, "N": 40, "O": 18, "Si": 36}, "structure": {"method": "A learned potential's quench, last relaxed in r²SCAN+rVV10 by our DFT code.", "cubic_cell_side_angstrom": 10.371, "positions_angstrom": {"B": [[3.22, 1.1, 9.91], [8.95, 1.95, 5.54], [7.7, 5.22, 5.94], [2.49, 1.33, 2.07]], "N": [[2.04, 4.03, 7.14], [8.45, 1.67, 8.25], [1.97, 2.25, 3.12], [9.94, 1.56, 1.87], [8.51, 9.68, 2.45], [2.09, 0.97, 0.71], [10.16, 7.16, 3.1], [4.92, 6.24, 3.95], [3.69, 0.78, 2.62], [7.46, 1.88, 5.87], [8.25, 3.68, 0.76], [6.15, 7.2, 7.47], [9.03, 1.22, 4.36], [4.66, 4.74, 8.15], [1.21, 7.99, 9.72], [3.39, 2.59, 9.35], [6.48, 10.23, 4.33], [7.33, 7.55, 3.1], [1.28, 4.99, 4.61], [9.91, 0.21, 10.15], [10.08, 5.84, 0.15], [9.87, 2.81, 6.29], [3.59, 6.09, 5.95], [3.74, 3.7, 3.88], [9.16, 7.7, 8.32], [7.41, 4.26, 7.03], [0.77, 1.74, 8.56], [4.67, 0.85, 10.34], [5.83, 2.23, 8.11], [2.74, 10.24, 9.03], [1.2, 6.78, 7.24], [4.21, 8.89, 4.05], [0.29, 9.8, 7.54], [1.66, 5.12, 2.12], [8.9, 8.16, 0.63], [6.84, 2.37, 2.88], [5.65, 9.31, 1.76], [0.51, 3.33, 0.53], [2.26, 5.28, 9.57], [2.99, 8.72, 1.33]], "O": [[7.25, 5.23, 4.67], [7.65, 5.79, 9.32], [3.58, 7.26, 8.38], [8.43, 6.26, 6.43], [0.6, 9.76, 3.48], [7.27, 0.08, 0.04], [4.75, 9.37, 6.57], [6.52, 5.05, 2.18], [9.52, 4.15, 8.65], [2.09, 7.58, 4.35], [2.0, 1.33, 6.49], [5.48, 8.91, 9.32], [5.7, 3.33, 0.42], [6.99, 9.97, 7.49], [4.3, 1.19, 5.14], [9.63, 4.35, 2.94], [5.27, 3.84, 5.78], [10.17, 8.25, 5.52]], "Si": [[8.76, 3.26, 7.55], [1.82, 5.49, 6.19], [1.7, 0.39, 7.83], [6.77, 3.5, 1.66], [0.36, 5.54, 3.21], [6.81, 9.22, 2.99], [1.16, 4.89, 0.46], [4.46, 4.85, 4.86], [5.8, 8.89, 7.75], [9.59, 3.22, 1.72], [0.53, 1.62, 0.31], [2.15, 3.96, 3.33], [8.82, 7.86, 2.31], [3.71, 7.34, 4.52], [7.25, 1.45, 4.18], [9.94, 7.44, 9.89], [1.07, 2.62, 7.02], [8.64, 9.87, 0.64], [0.63, 8.26, 4.14], [4.94, 10.04, 5.08], [4.62, 6.34, 7.56], [8.8, 4.81, 9.98], [9.77, 0.45, 3.11], [7.06, 1.23, 7.41], [5.07, 2.34, 9.69], [6.55, 6.06, 3.42], [4.03, 9.47, 2.37], [5.71, 9.95, 0.19], [3.07, 4.06, 8.62], [3.59, 1.94, 3.87], [7.82, 6.67, 7.93], [0.01, 8.12, 7.14], [9.78, 0.64, 8.5], [5.8, 3.72, 7.29], [2.06, 6.82, 8.78], [2.2, 9.3, 0.03]]}}, "density": {"method": "The volume that VASP's r²SCAN+rVV10 gave after the learned potential's quench.", "known_error": "It was 4% from the measured density (root mean square) in 45 oxide glasses and dense films.", "g_per_cm3": 2.83}, "thermal_conductivity": {"method": "Calculated by the harmonic theory of Allen and Feldman, in r²SCAN+rVV10 without spin, by our plane-wave PAW DFT code. That relaxed the cell's atoms again at its volume, to 0.003 eV/Å, and found its force constants by perturbation theory, at 500 eV and Γ. They were interpolated to 4×4×4 wavevectors, with the long-ranged forces of the Born charges. A mode's diffusivity sums its couplings to the others by the heat flux, and we gave that sum's delta function a Gaussian's standard deviation of 1.9 meV, which is four spacings of the lower half of the modes. The modes have Bose–Einstein statistics, and the structure is frozen at every temperature. Anharmonicity, the long free paths of sound waves, any electrons' heat and a film's interfaces are left out.", "known_error": "It usually reads low, and it failed its check on films. For about 55 bulk oxide glasses at room temperature, it gave a median 0.8 of the measured value, and 0.65 to 1.1 for eight in ten. About a quarter of those were measured as diffusivities, which we multiplied by our own heat capacities. For 19 oxide and nitride films the median was 0.8 too, but that range was 0.5 to 1.6, and it predicted the changes between one laboratory's films no better than assuming none. In–Zn and In–Ga–Zn oxides read 0.45 to 0.75, and no oxide of Hf or Zr could be checked. Other temperatures are nearly unchecked, and the cold values can be much lower still, as Si₃N₄'s was at 100 K.", "cautions": ["Some of these results are doubtful; see the notes after them."], "at_300_k_w_per_m_k": 1.23, "along_x_y_and_z_at_300_k_w_per_m_k": [1.17, 1.3, 1.22], "by_temperature_w_per_m_k": {"100 K": 0.458, "150 K": 0.731, "200 K": 0.943, "250 K": 1.1, "300 K": 1.23, "400 K": 1.4, "500 K": 1.5, "600 K": 1.57}, "notes_on_the_results": {"cautions": ["In this cell, halving or doubling the Gaussian changes the value at 100 K by 14%."]}}, "dielectric_response": {"method": "Perturbation theory in r²SCAN+rVV10 by our DFT code, on a shifted 2×2×2 mesh, with the ions' part from the harmonic modes at Γ. One soft mode can dominate that part in a cell.", "known_error": "These weren't themselves checked against measurements. In 356 oxide cells both constants were a median 2% above those of a method in VASP, whose static constant erred by about 25% against measured oxides. That one was 1.6 to 1.8 times too high for five of nine films with much La or Zr, and only 0.4 to 0.6 of the four highest measured constants, those of Nb₂O₅, SrTa₂O₆, LaLuO₃ and a bismuth borate.", "electronic_dielectric_constant": 3.5, "static_dielectric_constant": 7.21, "mean_born_charges_e": {"B": 2.04, "N": -2.3, "O": -1.91, "Si": 3.28}}, "run_times": ["r²SCAN+rVV10 relaxation, perturbation theory with a field and Allen–Feldman sums in our DFT code (98 atoms): 296 s on 16 vCPUs (AMD EPYC)."]}